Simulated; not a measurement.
{"formula": "YMn2PN", "space_group": "Cmcm", "property": "altermagnetism and spin splitting", "method": {"name": "r²SCAN", "program": "dft", "known_error": "Its classing of a given order agreed with a second analysis for all 137 antiferromagnets in our tests, so it is as sure as the calculated order and structure."}, "notes": ["The remaining notes are on the crystal's structure and ground state.", "r²SCAN can give a metal moments that are too large, or that the real one lacks, and can choose the wrong order."], "structure": {"cell": {"a": 3.556, "b": 11.202, "c": 6.991}, "sites": [["Y", "4c", 0, 0.4617, 0.25], ["Mn", "8f", 0, 0.1651, 0.0558], ["P", "4c", 0, 0.739, 0.25], ["N", "4a", 0, 0, 0]], "relaxed_in": "r²SCAN", "starting_structure": "a calculated one, made by putting other elements into a structure from the Materials Project or the Crystallography Open Database and relaxing it with the learned potential PET-OMat"}, "values": {"is_altermagnet": false, "largest_spin_moment_within_a_sphere_μB": 2.74, "best_other_order_less_best_altermagnet_meV_per_magnetic_atom": -97}, "ground_state": {"method": "r²SCAN", "program": "dft", "energy_above_hull_meV_per_atom": 0, "magnetic_order": "antiferromagnetic"}, "notes_on_the_results": {"notes": ["In the calculated order, spins are opposed in 1/3 of the Mn–Mn pairs at 2.72 Å and in none at 3.56 Å. The real crystal's pattern can be another.", "It isn't an altermagnet, since a translation takes one spin's atoms to the other's, which makes the two spins' bands the same at every k-point. Of the orders that were searched, the best altermagnet lies 97 meV per Mn higher. That compares the best order of each sort on the structure and k-points of the search's rougher runs, and so leaves out what each gains by relaxing."]}}